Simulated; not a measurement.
{"material": "amorphous Zr₆₇Si₃₃ oxide", "family": "amorphous high-κ oxides", "design": {"base": "Zr", "second": "Si", "second_percent": 33, "third": null, "third_percent": 0, "fourth": null, "fourth_percent": 0, "nitrogen": 0}, "nominal_atomic_percent": {"O": 66.67, "Si": 11.0, "Zr": 22.33}, "method": "The learned potential PET-MAD-S 1.6 cooled 6 melts of about 100 atoms (starting temperature 3700 to 4200 K) at 80 to 93 K/ps, with its pressure corrected to DFT's, to 45% of their starting temperature, and then to 300 K in a few ps. r²SCAN+rVV10 then relaxed each glass's atoms and volume at 0 K. Springs kept the hot anions from pairing. So fast a quench leaves more disorder than a real glass has, and the composition may really crystallise or unmix. VASP then calculated the cells in r²SCAN+rVV10 at one k-point, without spin. A cell counts as relaxed if no force is over 0.15 eV/Å. A learned potential proposes how the ions follow a strain or a field, and directions in which it slides are pinned. That can leave one cell's modulus a fifth too high. The moduli are Voigt's averages, an upper bound. Neighbours are counted within 1.32 times the cation's usual distance to its three nearest anions, and their means are over the cations. The mean bond length averages each kind of bond's median. The formation energy is from the elements' crystals and molecules, whose runs had their own cutoff and k-meshes, with no correction. The electrons' responses are plain r²SCAN's. The spectrum is of independent electrons on a finer mesh, with the empty bands raised by HSE06's shift. Tauc's line is fitted where α is 30,000 to 200,000 per cm, and no gap is given where it ends well below the cells' lowest transitions. The index is at 633 nm, from ε∞ in a finite field, with that spectrum's dispersion.", "check_against_measurements": {"summary": "Against measurements on dense films and bulk glasses of oxides and oxynitrides, this method's mean error, and its root-mean-square error in a change, were: density 1% low and 5% (45 cases); Young's modulus 18% low and 21% (29 cases); index 1% high and 3% (34 cases); dielectric constant κ 3% low and 37% (76 cases); Tauc gap 13% low and 23% (31 cases, and 1 with no value). Over amorphous materials of all sorts, they were 1% high and 2% for 50 bond lengths, and 1% high and 13% for 53 coordination numbers. No formation energy or thermal conductivity was compared.", "properties": {"density": {"bar": "met", "least_change_taken_as_resolved": "12%"}, "Young's modulus": {"bar": "missed, with an error in a change of 21% (23% among films), against a bar of 11% and 64% for predicting no change", "least_change_taken_as_resolved": "26%"}, "refractive index": {"bar": "missed, with an error in a change of 4.1% among films, against a bar of 3.5% and 19% for predicting no change", "least_change_taken_as_resolved": "7%"}, "dielectric constant κ": {"bar": "missed, with an error in a change of 37% (45% among films), against a bar of 15% and 90% for predicting no change", "least_change_taken_as_resolved": "57%"}, "Tauc gap": {"bar": "missed, with an error in a change of 23%, against a bar of 9% and 39% for predicting no change", "least_change_taken_as_resolved": "26%"}, "mean bond length": {"bar": "missed, with an error in a change of 2.7% among films, against a bar of 2% and 22% for predicting no change", "least_change_taken_as_resolved": "4%"}, "mean coordination number": {"bar": "missed, with an error in a change of 13% (15% among films), against a bar of 10% and 69% for predicting no change", "least_change_taken_as_resolved": "17%"}}}, "known_limit": "In the comparison with measurements, five of nine films with much La or Zr had a calculated κ of 1.6 to 1.8 times the measured one, though two of LaLuO₃ had a third too little. So a rise in κ that comes from adding either may not be real.", "density_g_per_cm3": {"mean": 4.387, "standard_error": 0.036, "cells": 6}, "youngs_modulus_gpa": {"mean": 104.531, "standard_error": 4.472, "cells": 6}, "refractive_index": {"mean": 1.948, "standard_error": 0.009, "cells": 4}, "static_dielectric_constant": {"mean": 14.827, "standard_error": 0.783, "cells": 4}, "tauc_gap_ev": {"mean": 5.353, "standard_error": 0.05, "cells": 4}, "mean_coordination": {"mean": 5.535, "standard_error": 0.017, "cells": 6}, "mean_bond_length_angstrom": {"mean": 2.011, "standard_error": 0.004, "cells": 6}, "formation_energy_ev_per_atom": {"mean": -3.397, "standard_error": 0.002, "cells": 6}, "reuss_lower_bound_on_youngs_modulus_gpa": 80.977, "neighbours": {"O": {"Si": {"number": 0.662, "median_distance_angstrom": 1.632}, "Zr": {"number": 2.105, "median_distance_angstrom": 2.13}}, "Si": {"O": {"number": 4.015, "median_distance_angstrom": 1.632}}, "Zr": {"O": {"number": 6.284, "median_distance_angstrom": 2.13}}}, "spectrum": {"note": "Near and below the gap it includes the defect states that so fast a quench leaves.", "photon_energy_ev": [4.4, 4.9, 5.4, 5.9, 6.4, 6.9, 7.4, 7.9, 8.4], "epsilon_2": [0.0, 0.0, 0.058, 0.411, 1.376, 2.816, 3.83, 4.133, 4.214]}, "notes_on_the_results": {"remarks": ["HSE06's highest filled and lowest empty levels at Γ, which may be a defect's, lie 5.22, 5.41, 5.19, 5.42 eV apart in the cells. It puts the six levels on each side of the gap 1.17 eV further apart, on average, than r²SCAN does.", "Tauc's line is fitted to the cells' mean r²SCAN spectrum of independent electrons, raised by that much, where α is 30,000 to 200,000 cm⁻¹. α first reaches 10,000 cm⁻¹ at 5.50 eV and 100,000 cm⁻¹ at 6.15 eV.", "The cells' own indices are 1.923, 1.952, 1.959, 1.960, and those cells' mean density is 4.367 g/cm³."]}, "run_times": ["melt and quench on the learned potential PET-MAD-S 1.6 (with VASP's single points, to correct its pressure), 6 runs (99 to 102 atoms): 6,034 to 7,211 s each on 4 vCPUs (AMD EPYC).", "r²SCAN+rVV10 relaxation in VASP, 6 runs (99 to 102 atoms): 257 to 780 s each on 16 vCPUs (AMD EPYC, Intel Xeon).", "r²SCAN response to a field in VASP, 4 runs (99 to 102 atoms): 1,126 to 2,511 s each on 16 vCPUs (AMD EPYC, Intel Xeon).", "r²SCAN+rVV10 force constants in VASP, 4 runs (99 to 102 atoms): 441 to 670 s each on 16 vCPUs (AMD EPYC, Intel Xeon).", "r²SCAN+rVV10 elastic constants in VASP, 6 runs (99 to 102 atoms): 607 to 1,264 s each on 16 vCPUs (AMD EPYC, Intel Xeon).", "HSE06 levels in VASP, 4 runs (99 to 102 atoms): 183 to 306 s each on 16 vCPUs (AMD EPYC, Intel Xeon).", "r²SCAN optical spectrum in VASP, 4 runs (99 to 102 atoms): 431 to 819 s each on 16 vCPUs (AMD EPYC, Intel Xeon)."]}